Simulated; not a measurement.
{"material": "amorphous SiO₂/largely crystalline HfO₂ with an oxide layer of 75% Ba and 25% Ca", "family": "dipole layers between amorphous silica and largely crystalline hafnia", "design": {"dopant": "Ca", "codopant": "Ba", "share": 75}, "added_cations_1e14_per_cm2": {"Ba": 5.44, "Ca": 1.81}, "method": "Learned potentials made this structure. NEP89 quenched the two films, and PET-MAD relaxed them, and then, with every mass set to 25 u, melted the middle of the stack at 5000 K, held it at 3200 K for 4.5 ps, cooled it to 1400 K in 9 ps and then to 100 K, and relaxed it. r²SCAN at 500 eV (PAW, Γ point, dipole correction) then relaxed it for up to 12 steps, towards 0.12 eV/Å. Atoms tagged 0 stayed where the potentials put them, and those tagged 2 moved as one body. The undoped stacks' and crystalline oxides' values were calculated beforehand in the DFT code, with the same PAW files. A threshold shift is the vacuum step of a blank, which is the same stack with a layer of HfO₂, less this stack's.", "check_against_measurements": "This method missed its check: for six elements, differences between mean shifts were 0.32 V off, where 0.25 was allowed and predicting no change gives 0.44. That supports a large change's direction, and not its size. The other quantities are unchecked. No measured shift was compared for Ba. No measured shift was compared for Ca.", "limits": "There is no silicon channel, gate metal or fixed charge, and the layer was put at the interface by hand. The potentials have no explicit long-range electrostatics. PET-MAD's energies favour large dipoles more than r²SCAN's do, so it probably exaggerates differences between layers. The slab's free faces can set its gap. The melt's height is fixed by an assumed volume for each oxide, which the added thickness mostly repeats.", "note": "This is one small glass. Its step scatters from glass to glass by 0.6 to 1.2 V, depending on the layer, so only the mean of many is a prediction. A state's shares are as the DFT code divides it among the atoms, and another division would give other shares.", "zero_of_the_shifts": "The blank only adds HfO₂ to HfO₂, which should shift nothing, yet its vacuum step lies 0.26 ± 0.05 V from that of the stack with no layer, for an unknown cause. So the zero of these shifts is unsure by about that much, and those from the blank were mostly more negative than the measured ones.", "threshold_shift_of_all_cells_V": {"mean": -1.33, "standard_error": 0.085, "cells": 128, "mean_from_the_stack_with_no_layer": -1.065}, "r2SCAN": {"vacuum_step_hafnia_less_silica_eV": 0.928, "slab_gap_eV": 2.901, "highest_filled_state_shares": {"O": 0.95, "Si": 0.0, "Hf": 0.05, "Ba": 0.0, "Ca": 0.0}, "lowest_empty_state_shares": {"O": 0.64, "Si": 0.18, "Hf": 0.0, "Ba": 0.18, "Ca": 0.0}, "threshold_shift_V": -2.204, "largest_force_left_eV_per_angstrom": 0.079, "dopants": {"Ba": {"effective_coordination_number": 5.2, "oxygen_bond_angstrom": 2.713, "share_of_its_oxygens_on_Si": 0.63, "share_of_its_oxygens_on_Hf": 0.44}, "Ca": {"effective_coordination_number": 6.2, "oxygen_bond_angstrom": 2.38, "share_of_its_oxygens_on_Si": 0.08, "share_of_its_oxygens_on_Hf": 0.92}}, "Si_O_Si_bridges": 44, "oxygens_on_one_Si": 8, "O_O_bonds": 0}, "structure_from_the_learned_potentials": {"cell_angstrom": [10.5, 10.5, 30.0], "elements": "O O O O O O Si O Si Si Si O O O O O Si Si Si O O O O O O Si Si Si O O O Si O O O O Si O O O O Si O O O O Si Si O O Si Si O O Si O O O O O Si Si Si Si O O O Si O O O Si O O Hf O O Hf Hf Hf O O O Hf O O O O Hf O O O Hf O O Hf O O O O Hf O Hf O O Hf O O O O O O Hf Hf Hf O Hf Hf O O O Hf Hf O Hf O O O Hf O Hf O O O O O O O O Hf Hf O O Hf O Ba Ba Ca Ba O Ba O O Ba O O Ca O O Ba", "tags": "0100011001001011101011011001110111101000011011110111000011000001101010102222111211211221221221212221112212222111221111111222111212112121212222111111111111111111", "positions_angstrom": [[2.609, 7.785, 8.537], [10.415, 7.313, 13.295], [5.663, 5.964, 8.754], [4.306, 8.141, 6.589], [8.296, 1.01, 6.425], [5.747, 9.128, 12.281], [9.0, 7.237, 14.156], [8.242, 5.737, 7.749], [5.286, 4.387, 8.688], [0.306, 6.33, 12.002], [10.488, 8.053, 6.703], [6.395, 3.799, 7.678], [4.311, 7.045, 11.83], [2.153, 3.563, 5.969], [5.175, 3.596, 10.118], [2.487, 3.79, 10.117], [4.194, 8.638, 12.131], [8.825, 5.439, 6.262], [1.192, 7.239, 9.342], [3.838, 4.085, 8.026], [3.864, 1.228, 9.358], [3.452, 9.743, 11.119], [0.274, 1.742, 6.258], [4.471, 5.048, 18.198], [4.745, 0.697, 13.397], [6.728, 1.001, 6.756], [0.624, 3.317, 6.503], [3.764, 3.443, 11.003], [7.623, 7.023, 10.082], [9.439, 0.74, 11.091], [6.477, 1.127, 8.383], [5.335, 0.532, 9.349], [1.196, 5.09, 12.315], [5.958, 0.738, 10.859], [3.359, 8.869, 13.504], [6.797, 8.0, 7.773], [1.006, 4.038, 9.564], [1.538, 8.068, 6.185], [9.853, 0.628, 8.453], [2.889, 5.972, 6.513], [6.051, 10.086, 6.332], [2.965, 0.73, 10.626], [10.48, 2.88, 10.208], [4.785, 4.361, 5.609], [4.111, 4.417, 12.254], [0.906, 5.643, 9.468], [5.018, 5.763, 12.634], [10.403, 1.19, 9.917], [9.567, 6.902, 5.965], [6.527, 5.463, 11.918], [6.019, 0.23, 12.465], [7.804, 6.461, 11.598], [9.976, 4.324, 5.933], [4.895, 9.647, 8.653], [7.15, 6.618, 8.566], [6.222, 2.207, 5.772], [2.116, 0.668, 14.08], [0.888, 7.558, 10.939], [7.487, 4.775, 5.5], [0.604, 3.731, 8.057], [3.409, 4.463, 6.492], [5.507, 8.925, 7.335], [6.265, 3.812, 6.058], [3.508, 10.399, 14.206], [1.419, 0.636, 10.207], [0.049, 7.833, 8.354], [8.869, 5.974, 15.152], [2.859, 7.511, 6.953], [9.263, 5.712, 11.556], [9.984, 9.557, 6.354], [7.317, 0.875, 13.116], [9.77, 0.587, 6.846], [8.815, 3.668, 22.486], [1.822, 8.919, 22.493], [7.065, 10.332, 22.972], [3.565, 1.273, 24.5], [10.414, 4.901, 20.81], [3.814, 3.007, 18.156], [1.717, 1.098, 20.252], [5.317, 2.42, 24.074], [1.486, 8.691, 16.902], [4.144, 10.075, 15.629], [3.571, 8.964, 24.452], [0.0, 2.498, 17.735], [9.217, 0.996, 17.814], [1.818, 6.197, 22.684], [7.068, 6.523, 24.496], [4.768, 1.125, 18.409], [7.067, 5.082, 22.97], [1.818, 3.669, 22.489], [1.209, 4.391, 18.074], [5.32, 3.666, 22.488], [3.566, 10.332, 22.975], [5.587, 7.196, 20.123], [8.817, 8.917, 22.49], [5.304, 5.243, 20.059], [0.069, 6.523, 24.498], [5.316, 0.945, 22.686], [7.068, 1.274, 24.496], [1.878, 1.67, 18.004], [0.023, 5.242, 16.517], [5.28, 3.188, 19.638], [8.816, 2.42, 24.071], [3.568, 3.714, 24.446], [8.906, 8.597, 15.041], [1.819, 7.668, 24.076], [1.818, 0.946, 22.685], [0.067, 1.274, 24.498], [3.569, 6.521, 24.496], [7.614, 1.997, 20.233], [7.099, 9.64, 17.34], [3.511, 5.41, 20.893], [0.067, 10.334, 22.974], [3.568, 5.082, 22.97], [8.486, 8.228, 17.047], [1.558, 5.683, 15.52], [5.496, 1.31, 20.264], [1.705, 4.847, 19.989], [9.967, 6.893, 17.56], [3.668, 0.423, 20.87], [4.282, 8.67, 18.355], [5.318, 7.669, 24.072], [1.817, 2.42, 24.074], [0.066, 8.965, 24.449], [6.109, 8.6, 18.844], [1.784, 6.835, 19.445], [10.333, 2.256, 19.852], [8.817, 0.944, 22.684], [0.715, 8.27, 18.596], [5.316, 8.917, 22.487], [8.883, 0.428, 19.693], [6.791, 10.134, 20.193], [5.318, 6.194, 22.681], [10.492, 0.052, 20.884], [7.065, 8.965, 24.446], [2.602, 2.989, 19.971], [7.067, 3.716, 24.448], [8.996, 3.977, 18.208], [0.064, 3.716, 24.445], [0.067, 5.084, 22.971], [8.818, 7.669, 24.075], [8.818, 6.196, 22.684], [9.259, 9.008, 18.814], [8.762, 3.741, 20.218], [5.081, 5.886, 14.207], [2.244, 3.539, 14.279], [3.45, 7.239, 16.109], [3.371, 8.088, 20.496], [7.926, 2.759, 11.415], [10.469, 3.279, 15.878], [6.453, 4.926, 16.344], [3.318, 1.993, 11.642], [4.468, 3.001, 16.288], [6.263, 1.01, 16.003], [7.896, 7.403, 12.921], [7.2, 4.909, 20.755], [2.994, 10.295, 17.501], [6.98, 7.094, 17.61], [1.844, 9.758, 19.403], [10.418, 10.092, 13.252]]}, "structure_after_r2SCAN": {"cell_angstrom": [10.5, 10.5, 30.0], "elements": "O O O O O O Si O Si Si Si O O O O O Si Si Si O O O O O O Si Si Si O O O Si O O O O Si O O O O Si O O O O Si Si O O Si Si O O Si O O O O O Si Si Si Si O O O Si O O O Si O O Hf O O Hf Hf Hf O O O Hf O O O O Hf O O O Hf O O Hf O O O O Hf O Hf O O Hf O O O O O O Hf Hf Hf O Hf Hf O O O Hf Hf O Hf O O O Hf O Hf O O O O O O O O Hf Hf O O Hf O Ba Ba Ca Ba O Ba O O Ba O O Ca O O Ba", "tags": "0100011001001011101011011001110111101000011011110111000011000001101010102222111211211221221221212221112212222111221111111222111212112121212222111111111111111111", "positions_angstrom": [[2.609, 7.785, 8.537], [10.282, 7.462, 13.215], [5.663, 5.964, 8.754], [4.306, 8.141, 6.589], [8.296, 1.01, 6.425], [5.672, 9.206, 12.28], [8.824, 7.443, 14.017], [8.242, 5.737, 7.749], [5.286, 4.387, 8.688], [0.219, 6.427, 11.988], [10.488, 8.053, 6.703], [6.395, 3.799, 7.678], [4.222, 7.141, 11.774], [2.153, 3.563, 5.969], [5.162, 3.619, 10.118], [2.477, 3.856, 10.102], [4.122, 8.729, 12.1], [8.825, 5.439, 6.262], [1.194, 7.256, 9.342], [3.838, 4.085, 8.026], [3.857, 1.256, 9.281], [3.419, 9.803, 11.034], [0.274, 1.742, 6.258], [4.165, 5.461, 17.982], [4.695, 0.821, 13.312], [6.728, 1.001, 6.756], [0.624, 3.317, 6.503], [3.743, 3.508, 11.003], [7.628, 7.068, 10.033], [9.436, 0.79, 11.105], [6.477, 1.127, 8.383], [5.318, 0.548, 9.338], [1.12, 5.185, 12.254], [5.934, 0.781, 10.831], [3.252, 9.032, 13.436], [6.797, 8.0, 7.773], [0.985, 4.075, 9.574], [1.538, 8.068, 6.185], [9.853, 0.628, 8.453], [2.889, 5.972, 6.513], [6.051, 10.086, 6.332], [2.949, 0.794, 10.559], [10.457, 2.922, 10.21], [4.785, 4.361, 5.609], [4.073, 4.51, 12.226], [0.892, 5.67, 9.404], [4.952, 5.882, 12.596], [10.381, 1.227, 9.918], [9.567, 6.902, 5.965], [6.453, 5.559, 11.866], [5.977, 0.302, 12.441], [7.74, 6.532, 11.554], [9.976, 4.324, 5.933], [4.895, 9.647, 8.653], [7.15, 6.618, 8.566], [6.222, 2.207, 5.772], [2.084, 0.879, 14.018], [0.854, 7.602, 10.906], [7.487, 4.775, 5.5], [0.604, 3.731, 8.057], [3.409, 4.463, 6.492], [5.507, 8.925, 7.335], [6.265, 3.812, 6.058], [3.448, 10.562, 14.13], [1.41, 0.705, 10.136], [0.049, 7.833, 8.354], [8.637, 6.148, 14.935], [2.859, 7.511, 6.953], [9.19, 5.77, 11.553], [9.984, 9.557, 6.354], [7.262, 0.967, 13.09], [9.77, 0.587, 6.846], [8.471, 4.194, 22.218], [1.478, 9.444, 22.225], [6.722, 10.858, 22.704], [3.222, 1.798, 24.232], [10.066, 5.392, 20.539], [3.491, 3.411, 17.951], [1.405, 1.497, 19.999], [4.973, 2.945, 23.806], [1.251, 9.071, 16.6], [4.072, 10.272, 15.554], [3.227, 9.49, 24.183], [-0.323, 2.902, 17.527], [8.846, 1.436, 17.574], [1.475, 6.723, 22.416], [6.724, 7.049, 24.228], [4.454, 1.55, 18.181], [6.723, 5.608, 22.702], [1.474, 4.195, 22.221], [0.901, 4.768, 17.871], [4.976, 4.192, 22.219], [3.223, 10.857, 22.707], [5.257, 7.599, 19.913], [8.473, 9.442, 22.222], [4.966, 5.649, 19.859], [-0.275, 7.049, 24.23], [4.972, 1.471, 22.418], [6.724, 1.8, 24.228], [1.564, 2.07, 17.763], [-0.185, 5.61, 16.296], [4.974, 3.609, 19.407], [8.472, 2.946, 23.803], [3.225, 4.24, 24.177], [8.711, 8.814, 14.868], [1.476, 8.194, 23.808], [1.474, 1.472, 22.417], [-0.277, 1.8, 24.23], [3.225, 7.047, 24.228], [7.29, 2.443, 19.984], [6.798, 10.015, 17.141], [3.162, 5.87, 20.639], [-0.276, 10.859, 22.706], [3.224, 5.608, 22.702], [8.174, 8.606, 16.875], [1.381, 6.007, 15.338], [5.184, 1.741, 20.041], [1.376, 5.26, 19.79], [9.691, 7.288, 17.273], [3.333, 0.862, 20.602], [3.988, 9.108, 18.202], [4.974, 8.195, 23.804], [1.474, 2.945, 23.806], [-0.277, 9.49, 24.181], [5.806, 9.005, 18.682], [1.496, 7.234, 19.145], [9.998, 2.701, 19.613], [8.473, 1.469, 22.415], [0.446, 8.668, 18.294], [4.972, 9.443, 22.219], [8.552, 0.855, 19.469], [6.489, 10.578, 19.97], [4.974, 6.72, 22.413], [10.172, 0.504, 20.619], [6.721, 9.491, 24.178], [2.276, 3.403, 19.735], [6.724, 4.242, 24.18], [8.649, 4.394, 17.949], [-0.279, 4.242, 24.177], [-0.277, 5.61, 22.703], [8.474, 8.195, 23.807], [8.474, 6.722, 22.416], [9.006, 9.442, 18.552], [8.438, 4.189, 19.998], [5.026, 6.067, 14.153], [2.144, 3.76, 14.294], [3.308, 7.469, 16.111], [3.028, 8.521, 20.294], [7.956, 2.837, 11.513], [10.216, 3.646, 15.653], [6.383, 5.195, 16.375], [3.303, 2.044, 11.574], [4.131, 3.365, 16.076], [6.033, 1.425, 15.897], [7.785, 7.603, 12.748], [6.887, 5.378, 20.473], [2.715, 10.697, 17.257], [6.682, 7.47, 17.46], [1.525, 10.161, 19.129], [10.451, 10.201, 13.345]]}, "run_times": ["melt and quench of 2 cells with the learned potential PET-MAD, 64 runs (160 atoms): 2,040 to 4,809 s each on 4 vCPUs (AMD EPYC, Intel Xeon).", "r²SCAN relaxation, 128 runs (160 atoms): 93 to 1,182 s each on 16 vCPUs (AMD EPYC, Intel Xeon).", "HSE06 single point, 4 runs (160 atoms): 399 to 710 s each on 16 vCPUs (AMD EPYC, Intel Xeon)."]}